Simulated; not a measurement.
{"formula": "Tm8Rh5C12", "space_group": "C2/m", "property": "plasma frequency and Fermi velocity", "method": {"name": "r²SCAN", "program": "Our DFT code and BoltzTraP2 26.3.1", "known_error": "In our tests on 28 metals, its plasma frequencies missed the measured ones by 13% in the median and were mostly too high, most of all in the magnets Fe and FeSn, at 1.7 and 2.6 times the measured."}, "notes": ["BoltzTraP2 interpolated the bands from 520 irreducible k-points. The sums over the Fermi surface are at 300 K, without spin–orbit coupling. The plasma frequency is Drude's, unscreened. All electrons are taken to have one mean free path λ, which isn't calculated. Correlations that make electrons heavier are left out.", "The remaining notes are on the crystal's structure and ground state.", "Tm is calculated as trivalent, with its 4f electrons held in the core, so their moment and levels are left out. Its PAW file is pslibrary's, regenerated with an added f projector that was set by agreement with VASP."], "structure": {"cell": {"a": 27.651, "b": 3.46, "c": 7.265, "beta": 94.36}, "sites": [["Tm", "4i", 0.2931, 0, 0.8846], ["Tm", "4i", 0.2999, 0, 0.3922], ["Tm", "4i", 0.4119, 0, 0.1742], ["Tm", "4i", 0.453, 0, 0.7075], ["Rh", "2a", 0, 0, 0], ["Rh", "4i", 0.1104, 0, 0.492], ["Rh", "4i", 0.1159, 0, 0.1243], ["C", "4i", 0.0229, 0, 0.7528], ["C", "4i", 0.0481, 0, 0.6109], ["C", "4i", 0.1586, 0, 0.8702], ["C", "4i", 0.1685, 0, 0.3438], ["C", "4i", 0.2074, 0, 0.8677], ["C", "4i", 0.2168, 0, 0.3653]], "relaxed_in": "r²SCAN", "starting_structure": "a calculated one from the Materials Project"}, "values": {"plasma_frequency_eV": 2.19, "rms_fermi_velocity_1e5_m_per_s": 3.84, "resistivity_times_mean_free_path_1e-16_ohm_m2": 41.3, "lowest_plasma_frequency_eV": 1.62, "highest_plasma_frequency_eV": 2.72, "resistivity_times_mean_free_path_along_best_axis_1e-16_ohm_m2": 27.2, "resistivity_times_mean_free_path_along_worst_axis_1e-16_ohm_m2": 67.5}, "ground_state": {"method": "r²SCAN", "program": "our DFT code", "energy_above_hull_meV_per_atom": 34, "magnetic_order_without_4f_moments": "none"}, "notes_on_the_results": {"notes": ["The plasma frequency is 2.72 eV along b, 2.09 at 4° from c and 1.62 at 4° from the normal to the bc plane, with a root mean square of 2.19. On their own k-mesh, these sums have 0.17 states per eV and atom at the Fermi level.", "The resistivity times λ is 27.2 × 10⁻¹⁶ Ω m² along b, 47.6 at 11° from c and 67.5 at 11° from the normal to the bc plane, with a harmonic mean of 41.3."]}, "run_times": {"this_property": ["Our DFT code, r²SCAN single point with band energies, 5 runs (25 atoms, 144 k-points): from 22 s (bands at 64 k-points) to 65 s (bands at 320 k-points) on 16 vCPUs (AMD EPYC), summing to 4.0 min.", "BoltzTraP2, band interpolation and Boltzmann transport, 3 runs (25 atoms, 6 bands): from 2 s (64 irreducible k-points) to 5 s (520 irreducible k-points) on 4 vCPUs, summing to 9 s.", "Together these used 65 vCPU-minutes."]}}